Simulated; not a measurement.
{"material": "amorphous SiO₂/largely crystalline HfO₂ with an oxide layer of 75% Dy and 25% Na", "family": "dipole layers between amorphous silica and largely crystalline hafnia", "design": {"dopant": "Na", "codopant": "Dy", "share": 75}, "added_cations_1e14_per_cm2": {"Dy": 5.44, "Na": 1.81}, "method": "Learned potentials made this structure. NEP89 quenched the two films, and PET-MAD relaxed them, and then, with every mass set to 25 u, melted the middle of the stack at 5000 K, held it at 3200 K for 4.5 ps, cooled it to 1400 K in 9 ps and then to 100 K, and relaxed it. r²SCAN in our DFT code at 500 eV (PAW, Γ point, dipole correction) then relaxed it for up to 12 steps, towards 0.12 eV/Å. Atoms tagged 0 stayed where the potentials put them, and those tagged 2 moved as one body. The undoped stacks' and crystalline oxides' values were calculated beforehand in our DFT code, with the same PAW files. A threshold shift is the vacuum step of a blank, which is the same stack with a layer of HfO₂, less this stack's. The learned potential is poor for open 4f shells, so it melted Y in place of Dy, and only the DFT relaxation tells the two apart. There Dy is trivalent, with its 4f electrons held in the core, so their levels are left out of the gap.", "check_against_measurements": "This method missed its check: for six elements, differences between mean shifts were 0.32 V off, where 0.25 was allowed and predicting no change gives 0.44. That supports a large change's direction, and not its size. The other quantities are unchecked. Measured with Dy alone, in other stacks: about −0.25 V from a 1 nm cap, of which an unknown share reached the interface (Van Elshocht et al., Journal of Vacuum Science and Technology B 27, 209, 2009). No measured shift was compared for Na.", "limits": "There is no silicon channel, gate metal or fixed charge, and the layer was put at the interface by hand. The potentials have no explicit long-range electrostatics. PET-MAD's energies favour large dipoles more than r²SCAN's do, so it probably exaggerates differences between layers. The slab's free faces can set its gap. The melt's height is fixed by an assumed volume for each oxide, which the added thickness mostly repeats.", "note": "This is one small glass. Its step scatters from glass to glass by 0.6 to 1.2 V, depending on the layer, so only the mean of many is a prediction. A state's shares are as our DFT code divides it among the atoms, and another division would give other shares.", "caution": "Some of these results are doubtful; see the notes after them.", "zero_of_the_shifts": "The blank only adds HfO₂ to HfO₂, which should shift nothing, yet its vacuum step lies 0.26 ± 0.05 V from that of the stack with no layer, for an unknown cause. So the zero of these shifts is unsure by about that much, and those from the blank were mostly more negative than the measured ones.", "threshold_shift_of_all_cells_V": {"mean": -0.84, "standard_error": 0.089, "cells": 127, "mean_from_the_stack_with_no_layer": -0.579}, "r2SCAN": {"vacuum_step_hafnia_less_silica_eV": 0.781, "slab_gap_eV": 2.909, "highest_filled_state_shares": {"O": 0.95, "Si": 0.0, "Hf": 0.04, "Dy": 0.0, "Na": 0.0}, "lowest_empty_state_shares": {"O": 0.6, "Si": 0.35, "Hf": 0.0, "Dy": 0.04, "Na": 0.0}, "threshold_shift_V": -2.426, "largest_force_left_eV_per_angstrom": 0.358, "dopants": {"Dy": {"effective_coordination_number": 4.64, "oxygen_bond_angstrom": 2.211, "share_of_its_oxygens_on_Si": 0.59, "share_of_its_oxygens_on_Hf": 0.41}, "Na": {"effective_coordination_number": 4.51, "oxygen_bond_angstrom": 2.371, "share_of_its_oxygens_on_Si": 0.7, "share_of_its_oxygens_on_Hf": 0.3}}, "Si_O_Si_bridges": 42, "oxygens_on_one_Si": 12, "O_O_bonds": 0}, "structure_from_the_learned_potentials": {"cell_angstrom": [10.5, 10.5, 29.0], "elements": "O Si Si O O Si Si O O Si O O Si O O O O O Si O O O O O O O O O Si O O Si O O O Si Si O O O Si O O O Si O O Si O O Si Si Si O Si O O O O Si O O Si Si Si O Si Si O O O O O O Hf O Hf Hf O O O O Hf Hf O Hf O O O O O O Hf Hf O O Hf Hf O O Hf O O Hf Hf O O O O Hf Hf O O Hf O O Hf O O O O O Hf O O Hf O Hf O Hf O O O O Hf O O O Hf O O O O Hf O Dy O O O O O O Dy O Dy O O Na Na Dy Dy Dy", "tags": "011101000001011010001111010101010000000011110111101000111001010111011001112211222121221112221211221122122221111211211122121212111222221211221121111111111111111111", "positions_angstrom": [[0.079, 10.281, 7.678], [7.548, 3.412, 12.341], [7.965, 5.632, 10.34], [1.179, 3.585, 9.79], [1.404, 2.57, 7.474], [6.017, 3.935, 8.689], [5.028, 10.358, 7.042], [2.867, 2.865, 5.364], [10.083, 4.404, 7.698], [9.795, 4.608, 6.086], [2.537, 8.238, 8.446], [7.673, 3.988, 13.822], [1.362, 2.436, 5.853], [6.406, 7.11, 14.04], [4.897, 0.87, 11.111], [9.0, 10.304, 5.519], [9.273, 6.455, 9.823], [5.268, 10.115, 8.621], [1.043, 3.939, 8.274], [8.203, 4.44, 5.735], [8.834, 8.993, 8.978], [3.366, 7.798, 16.163], [10.387, 0.385, 12.654], [2.981, 9.889, 10.285], [4.459, 1.349, 6.739], [7.932, 9.918, 12.315], [0.972, 0.906, 5.462], [4.141, 9.314, 14.103], [0.024, 10.211, 6.04], [1.597, 5.172, 11.755], [4.045, 9.175, 6.509], [4.841, 2.491, 11.07], [6.815, 3.069, 7.518], [0.403, 8.743, 5.519], [2.076, 5.134, 7.879], [9.358, 0.05, 8.73], [3.682, 5.298, 8.101], [0.218, 3.483, 5.326], [10.279, 6.094, 5.636], [7.656, 1.917, 5.399], [3.22, 9.274, 15.444], [0.747, 2.788, 12.089], [7.024, 6.544, 11.216], [3.356, 3.13, 11.259], [0.621, 7.326, 6.259], [4.578, 5.165, 9.444], [5.924, 3.189, 12.058], [4.646, 10.033, 10.199], [5.233, 8.788, 11.049], [2.228, 7.192, 6.049], [0.836, 1.627, 13.192], [4.264, 2.882, 6.21], [7.805, 0.562, 6.264], [8.265, 0.832, 7.809], [8.953, 0.528, 11.83], [5.471, 2.756, 9.598], [7.121, 5.054, 9.029], [6.435, 10.212, 6.26], [4.238, 3.925, 7.467], [2.193, 6.544, 12.4], [4.31, 6.599, 7.347], [0.563, 8.511, 10.156], [3.308, 7.849, 7.058], [1.796, 3.668, 11.274], [2.164, 8.514, 9.966], [9.383, 0.704, 10.221], [7.058, 3.302, 5.947], [9.912, 7.805, 9.199], [3.672, 6.127, 12.926], [5.545, 3.432, 5.33], [0.199, 7.421, 7.844], [8.326, 1.96, 12.432], [1.825, 0.354, 19.882], [1.78, 7.044, 19.293], [4.258, 3.806, 22.148], [0.376, 3.809, 23.623], [6.09, 9.065, 19.61], [3.441, 7.529, 18.188], [5.674, 5.561, 21.666], [3.144, 5.556, 21.86], [2.818, 0.305, 23.671], [3.639, 0.126, 16.322], [6.922, 2.055, 23.249], [0.507, 5.544, 19.621], [8.396, 5.556, 21.861], [6.923, 9.054, 23.249], [4.61, 2.043, 18.098], [9.851, 2.096, 17.987], [3.105, 3.73, 16.148], [8.068, 7.304, 23.673], [5.627, 3.809, 23.621], [5.671, 2.059, 21.663], [3.391, 3.669, 18.104], [1.673, 9.054, 23.25], [8.299, 4.264, 11.175], [9.796, 3.733, 20.033], [1.673, 5.555, 23.251], [4.26, 7.306, 22.15], [8.538, 3.966, 16.245], [9.794, 7.39, 19.987], [1.673, 2.055, 23.249], [0.377, 0.309, 23.622], [2.073, 1.868, 17.882], [9.51, 3.806, 22.149], [9.509, 7.308, 22.149], [0.376, 7.31, 23.625], [0.422, 2.06, 21.665], [0.25, 2.143, 14.629], [9.991, 9.053, 17.879], [3.378, 0.285, 18.436], [5.819, 5.597, 19.455], [3.145, 9.055, 21.861], [7.116, 0.356, 19.771], [8.501, 7.301, 18.207], [8.068, 0.305, 23.671], [1.746, 3.964, 19.269], [8.518, 0.333, 18.179], [4.544, 3.836, 19.98], [2.818, 7.303, 23.673], [3.144, 2.058, 21.86], [4.54, 7.292, 20.002], [8.395, 9.056, 21.861], [0.686, 2.042, 19.485], [2.819, 3.805, 23.674], [7.449, 9.067, 18.043], [9.508, 0.307, 22.148], [4.603, 0.343, 20.069], [5.998, 2.086, 19.543], [7.342, 2.023, 17.893], [4.258, 0.307, 22.148], [5.626, 0.31, 23.622], [0.424, 5.56, 21.666], [8.395, 2.057, 21.859], [5.626, 7.309, 23.624], [0.697, 9.082, 19.518], [0.423, 9.059, 21.665], [4.717, 9.108, 18.187], [2.167, 9.161, 18.133], [6.923, 5.555, 23.25], [5.673, 9.059, 21.666], [7.071, 5.776, 17.677], [7.045, 3.909, 19.614], [8.069, 3.805, 23.673], [8.546, 3.763, 18.223], [8.758, 0.234, 16.033], [10.085, 9.038, 15.652], [9.804, 0.273, 19.896], [1.617, 9.627, 15.212], [2.738, 7.34, 10.934], [4.253, 5.589, 17.993], [8.836, 7.311, 16.107], [7.079, 7.231, 19.764], [7.519, 5.796, 15.361], [1.258, 7.454, 13.24], [8.658, 2.242, 15.111], [2.354, 1.261, 13.466], [9.717, 5.539, 18.142], [2.103, 9.557, 12.884], [3.657, 5.781, 15.15], [2.329, 1.792, 15.625], [4.937, 6.559, 11.264], [6.113, 8.974, 13.237]]}, "structure_after_r2SCAN": {"cell_angstrom": [10.5, 10.5, 29.0], "elements": "O Si Si O O Si Si O O Si O O Si O O O O O Si O O O O O O O O O Si O O Si O O O Si Si O O O Si O O O Si O O Si O O Si Si Si O Si O O O O Si O O Si Si Si O Si Si O O O O O O Hf O Hf Hf O O O O Hf Hf O Hf O O O O O O Hf Hf O O Hf Hf O O Hf O O Hf Hf O O O O Hf Hf O O Hf O O Hf O O O O O Hf O O Hf O Hf O Hf O O O O Hf O O O Hf O O O O Hf O Dy O O O O O O Dy O Dy O O Na Na Dy Dy Dy", "tags": "011101000001011010001111010101010000000011110111101000111001010111011001112211222121221112221211221122122221111211211122121212111222221211221121111111111111111111", "positions_angstrom": [[0.079, 10.281, 7.678], [7.818, 3.188, 12.519], [8.107, 5.604, 10.533], [1.322, 3.727, 9.816], [1.404, 2.57, 7.474], [6.139, 3.942, 8.777], [5.028, 10.358, 7.042], [2.867, 2.865, 5.364], [10.083, 4.404, 7.698], [9.795, 4.608, 6.086], [2.537, 8.238, 8.446], [8.087, 3.602, 14.03], [1.362, 2.436, 5.853], [7.352, 6.712, 14.194], [5.023, 0.827, 11.061], [9.0, 10.304, 5.519], [9.368, 6.451, 9.924], [5.268, 10.115, 8.621], [1.043, 3.939, 8.274], [8.203, 4.44, 5.735], [8.86, 8.984, 9.004], [4.702, 7.685, 15.85], [10.917, 0.35, 12.545], [3.088, 9.826, 10.339], [4.459, 1.349, 6.739], [8.626, 9.641, 12.156], [0.972, 0.906, 5.462], [5.253, 9.141, 13.741], [0.024, 10.211, 6.04], [1.847, 5.153, 11.948], [4.045, 9.175, 6.509], [5.046, 2.436, 11.179], [6.815, 3.069, 7.518], [0.403, 8.743, 5.519], [2.076, 5.134, 7.879], [9.358, 0.05, 8.73], [3.682, 5.298, 8.101], [0.218, 3.483, 5.326], [10.279, 6.094, 5.636], [7.656, 1.917, 5.399], [4.484, 9.168, 15.18], [1.076, 2.722, 12.082], [7.182, 6.625, 11.353], [3.616, 3.238, 11.221], [0.621, 7.326, 6.259], [4.727, 5.14, 9.349], [6.183, 2.979, 12.209], [4.751, 9.996, 10.194], [5.426, 8.714, 10.868], [2.228, 7.192, 6.049], [1.475, 1.511, 13.095], [4.264, 2.882, 6.21], [7.805, 0.562, 6.264], [8.265, 0.832, 7.809], [9.45, 0.44, 11.79], [5.684, 2.771, 9.714], [7.258, 5.007, 9.23], [6.435, 10.212, 6.26], [4.238, 3.925, 7.467], [2.499, 6.563, 12.442], [4.31, 6.599, 7.347], [0.623, 8.494, 10.172], [3.308, 7.849, 7.058], [2.029, 3.7, 11.293], [2.216, 8.501, 9.986], [9.656, 0.731, 10.146], [7.058, 3.302, 5.947], [9.956, 7.806, 9.24], [4.045, 6.24, 12.811], [5.545, 3.432, 5.33], [0.199, 7.421, 7.844], [8.653, 1.776, 12.347], [3.371, 0.246, 19.567], [3.32, 6.918, 18.958], [5.828, 3.691, 21.822], [1.946, 3.694, 23.296], [7.578, 8.94, 19.274], [4.95, 7.402, 17.848], [7.243, 5.446, 21.339], [4.714, 5.441, 21.534], [4.388, 0.19, 23.344], [4.954, 0.058, 15.943], [8.491, 1.94, 22.922], [2.064, 5.422, 19.303], [9.965, 5.442, 21.534], [8.492, 8.94, 22.922], [6.124, 1.93, 17.717], [11.339, 1.954, 17.714], [4.414, 3.517, 15.758], [9.637, 7.19, 23.346], [7.197, 3.694, 23.294], [7.241, 1.944, 21.336], [4.88, 3.535, 17.678], [3.243, 8.939, 22.923], [8.421, 4.282, 11.422], [11.353, 3.631, 19.708], [3.242, 5.44, 22.924], [5.829, 7.192, 21.823], [10.041, 3.854, 15.927], [11.347, 7.265, 19.677], [3.242, 1.94, 22.922], [1.946, 0.194, 23.295], [3.554, 1.743, 17.579], [11.08, 3.691, 21.822], [11.078, 7.193, 21.822], [1.946, 7.196, 23.298], [1.992, 1.945, 21.338], [1.135, 1.913, 14.608], [11.481, 8.888, 17.562], [4.882, 0.177, 18.096], [7.323, 5.442, 19.162], [4.715, 8.94, 21.534], [8.638, 0.278, 19.404], [10.03, 7.178, 17.96], [9.638, 0.19, 23.344], [3.285, 3.857, 18.901], [10.046, 0.159, 17.878], [6.074, 3.708, 19.626], [4.387, 7.188, 23.346], [4.714, 1.943, 21.533], [6.073, 7.181, 19.648], [9.964, 8.942, 21.534], [2.209, 1.921, 19.184], [4.388, 3.69, 23.347], [8.95, 8.91, 17.788], [11.078, 0.192, 21.821], [6.142, 0.226, 19.719], [7.498, 1.972, 19.194], [8.842, 1.909, 17.408], [5.827, 0.192, 21.821], [7.196, 0.196, 23.295], [1.993, 5.446, 21.339], [9.964, 1.942, 21.532], [7.196, 7.194, 23.297], [2.216, 8.961, 19.19], [1.993, 8.944, 21.338], [6.226, 8.998, 17.808], [3.689, 9.047, 17.832], [8.493, 5.44, 22.923], [7.243, 8.944, 21.339], [8.602, 5.548, 17.487], [8.593, 3.726, 19.311], [9.638, 3.69, 23.346], [10.1, 3.672, 17.92], [10.05, -0.022, 15.813], [11.355, 8.83, 15.264], [11.356, 0.13, 19.581], [2.896, 9.547, 14.975], [2.825, 7.262, 10.856], [5.774, 5.451, 17.605], [10.168, 7.142, 15.867], [8.592, 7.091, 19.473], [8.809, 5.583, 15.292], [1.656, 7.579, 13.28], [9.457, 1.998, 15.19], [3.038, 1.221, 13.08], [11.264, 5.422, 17.822], [3.243, 9.545, 12.74], [5.184, 5.657, 14.814], [3.365, 1.625, 15.357], [5.06, 6.608, 11.006], [7.076, 8.328, 12.958]]}, "notes_on_the_results": {"known_limit": "Where our DFT code holds a lanthanide's 4f shell in the core, it uses pslibrary's PAW files with an added f projector. That projector was set by agreement with VASP, so a repeat in VASP isn't wholly independent. "}, "run_times": ["melt and quench of 2 cells with the learned potential PET-MAD, 64 runs (162 atoms): 2,286 to 7,151 s each on 4 vCPUs (AMD EPYC, Intel Xeon).", "r²SCAN relaxation in our DFT code, 127 runs (162 atoms): 120 to 1,140 s each on 16 vCPUs (AMD EPYC, Intel Xeon).", "HSE06 single point in our DFT code, 4 runs (162 atoms): 818 to 1,476 s each on 16 vCPUs (Intel Xeon)."]}